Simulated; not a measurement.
{"material": "ZrO2 with Mg on 6.25% of the cation sites and compensating vacancies on 3.12% of the O sites, as a (001) film at 0% biaxial strain", "wanted": "its permittivity, stiffness and piezoelectric constants", "series": ["ZrO2 with n Mg on cation sites and n anion vacancies, in a cell of 32 formula units, as a (001) film at 0% strain: the number n changes", "Fluorite oxides with 2 Mg on cation sites and 2 anion vacancies, in a cell of 32 formula units, as a (001) film at 0% strain: the host changes", "ZrO2 with 2 X on cation sites and 2 anion vacancies, in a cell of 32 formula units, as a (001) film at 0% strain: the element X changes", "ZrO2 with 2 Mg on cation sites and 2 anion vacancies, in a cell of 32 formula units, as a (001) film: the strain changes"], "method": "Plane-wave PAW DFT in our DFT code, at 0 K, in a neutral periodic cell of 32 formula units, Zr30Mg2O62, with a smooth cutoff centred at 570 eV (510 in HSE06). Structures were searched with the learned potential PET-MAD, and relaxed on the forces of r²SCAN+rVV10. The cations are in one fixed quasi-random arrangement. Vacancies and guest anions are on the lowest sites that a search of each stress-free phase found. The search for the tetragonal phase leans against forms in which Hf and Zr lose their eighth bond, so such a form can lie lower. The film is a bulk cell with no surfaces, whose plane is held at this strain from the same composition's stress-free polar phase (positive is tensile). It can stretch and shear out of that plane. The other phases are clamped to that plane, each in the lowest of the orientations that fit it best. One that wasn't found may last in an orientation that fits less well. Values in r²SCAN, PBEsol and LDA are each relaxed again in that functional, on its own lattice. Gaps are between the last filled and the first empty level on four k-points that include Γ, after a search for lower electronic states, and HSE06's are on the r²SCAN+rVV10 structures. Optical permittivities and Born charges are by perturbation theory, on k-points that our DFT code refines. The ions' harmonic response, the stiffness and the Berry phases are by finite differences on the k-point (¼, ¼, ¼).", "definitions": "Permittivities are relative and at fixed strain, stiffnesses are at fixed field, and piezoelectric constants are the proper ones. All are those of one domain, with no part from moving walls, hopping defects or a change of phase. Axes 1, 2 and 3 are x, y and z, which lie along or near each cell's a, b and c. In the polar phase a is the long axis, and c points along the polarisation as counted from the fluorite structure. The tetragonal phase has a cell like the fluorite's, and its fourfold axis is that of its largest shift, which is usually a. d33f is along the normal of the film, with the plane across it clamped. A mean is a third of the trace. Stiffnesses are the slopes of the stress in the strained state, and C13 is that of σ3. The effective polar frequency is that at which one vibration with all the Born charges' strength would give the ions' part of the permittivity. The shifts are means along axis 3, for a field or a strain along it, and linearity is tested only there. Coordinations are Hoppe's effective ones.", "known_errors": ["Mean errors of r²SCAN+rVV10 against measurements at room temperature, with marks that were set beforehand: monoclinic and polar fluorites' static permittivity, 17% on 4 values (mark 25%); bulk yttria-stabilised zirconia's static permittivity, 21% on 4 values (mark 20%) and 44% on 1 change with doping, which misses; doped tetragonal and cubic films' static permittivity, 41% on 6 values (mark 25%), which misses; yttria-stabilised zirconia's optical permittivity, 9% on 1 value (mark 10%).", "For HfO2 and its alloys alone, the sizes were off by these amounts: static permittivity −31 to +145% (8 values).", "For ZrO2 and its alloys alone, the sizes were off by these amounts: static permittivity −11 to +27% (6 values); optical permittivity +9% (1 value).", "Laboratories differ by up to about half on these permittivities. Stiffnesses, piezoelectric constants, strained films and uncompensated vacancies weren't checked against measurements.", "Against denser k-meshes, in one or two doped cells, the semilocal permittivities, stiffnesses and e33 moved by 0.2% at most, and the shears' e by under 2%, but the one k-point splits tetragonal HfO2's two equal principal values by up to 6%.", "In 16 polar cells VASP, along our DFT code's patterns of shifts, differed on average by 2.9% in the ions' part of ε33, 3.7% in e33 and 0.6% in C33.", "In 3 doped hafnias, the standard deviation between two or three quasi-random arrangements was 0 to 2% in the monoclinic phase's mean static permittivity, 1 to 5% in the polar one's, 18 to 39% in the tetragonal one's and 7 to 43% in e33.", "In 5 doped zirconias, the standard deviation between two or three quasi-random arrangements was 0 to 1% in the monoclinic phase's mean static permittivity, 1 to 10% in the polar one's, 2 to 7% in the tetragonal one's and 3 to 32% in e33."], "doubts": ["Some of these results are doubtful; see the notes after them."], "phases": {"polar orthorhombic (Pca2₁)": {"mean_static_permittivity": {"r²SCAN+rVV10": 34.1, "r²SCAN": 31.0, "PBEsol": 31.2}, "static_permittivity_normal_to_the_film": {"r²SCAN+rVV10": 51.5, "r²SCAN": 43.8, "PBEsol": 42.7}, "static_permittivity_11_22_33": {"r²SCAN+rVV10": [22.2, 28.6, 51.5], "r²SCAN": [21.2, 27.8, 43.8], "PBEsol": [22.1, 28.7, 42.7]}, "mean_optical_permittivity": {"r²SCAN+rVV10": 4.9, "r²SCAN": 4.87, "PBEsol": 5.33}, "e33_C_per_m2": {"r²SCAN+rVV10": -0.32, "r²SCAN": -0.22, "PBEsol": -0.38}, "e31_C_per_m2": {"r²SCAN+rVV10": 1.92, "r²SCAN": 0.48, "PBEsol": 1.03}, "e32_C_per_m2": {"r²SCAN+rVV10": -1.53, "r²SCAN": -1.5, "PBEsol": -1.31}, "e15_C_per_m2": {"r²SCAN+rVV10": 0.2, "r²SCAN": 0.06, "PBEsol": 0.13}, "e24_C_per_m2": {"r²SCAN+rVV10": 1.03, "r²SCAN": 1.0, "PBEsol": 1.08}, "d33f_pm_per_V": {"r²SCAN+rVV10": -0.67, "r²SCAN": -0.12, "PBEsol": -0.52}, "C11_C22_C33_GPa": {"r²SCAN+rVV10": [276, 386, 384], "r²SCAN": [291, 374, 377], "PBEsol": [291, 363, 364]}, "C23_C13_C12_GPa": {"r²SCAN+rVV10": [129, 88, 128], "r²SCAN": [127, 84, 124], "PBEsol": [126, 91, 131]}, "C44_C55_C66_GPa": {"r²SCAN+rVV10": [60, 62, 81], "r²SCAN": [60, 61, 86], "PBEsol": [56, 61, 85]}, "gap_eV": {"r²SCAN+rVV10": 4.29, "r²SCAN": 4.23, "PBEsol": 3.71, "HSE06": 5.39}, "lattice_constants_A": {"r²SCAN+rVV10": [5.239, 5.067, 5.093], "r²SCAN": [5.257, 5.077, 5.108], "PBEsol": [5.228, 5.056, 5.084]}, "no_value": {"LDA": "Its stress-free polar phase wasn't found, so the film has no plane."}, "what_explains_them_in_r²SCAN+rVV10": {"angles_deg": [91.0, 89.6, 90.0], "volume_per_cation_site_A3": 33.79, "density_g_per_cm3": 5.8, "by_element": {"Mg": {"coordination": 5.4, "bond_A": 2.084, "bader_charge_e": 1.77, "mean_born_charge_e": 2.27, "shift_against_O_pm_per_MV_per_cm": 2.31, "shift_against_O_pm_per_percent_of_strain": -0.04}, "Zr": {"coordination": 6.5, "bond_A": 2.14, "bader_charge_e": 2.68, "mean_born_charge_e": 5.31, "shift_against_O_pm_per_MV_per_cm": 2.66, "shift_against_O_pm_per_percent_of_strain": -0.39}, "O": {"coordination": 3.4, "bond_A": 2.139, "bader_charge_e": -1.36, "mean_born_charge_e": -2.64}}, "mean_stress_in_the_plane_GPa": 0.4, "anions'_mean_polar_shift_A": 0.205, "vacancies'_and_guest_anions'_sites": [{"what": "anion vacancy", "bonded_sites": ["Mg", "Zr", "Zr"], "nearest_dopant_A": 2.2, "nearest_vacancy_A": 3.0}, {"what": "anion vacancy", "bonded_sites": ["Mg", "Zr", "Zr"], "nearest_dopant_A": 2.0, "nearest_vacancy_A": 3.0}], "effective_polar_frequency_per_cm": 247, "ions'_part_of_the_permittivity_33": {"linear": 46.6, "between fields of ±1 MV/cm": 57.9}, "with_the_ions_clamped": {"e33_C_per_m2": 0.48, "C33_GPa": 433}, "ions'_part_of_e33_C_per_m2": {"linear": -0.8, "between strains of ±0.5%": -0.75}}}, "tetragonal (P4₂/nmc)": {"orientation": "It has its fourfold axis in the film's plane.", "mean_static_permittivity": {"r²SCAN+rVV10": 37.3, "r²SCAN": 38.6, "PBEsol": 39.0}, "static_permittivity_normal_to_the_film": {"r²SCAN+rVV10": 43.1, "r²SCAN": 43.4, "PBEsol": 44.5}, "static_permittivity's_principal_values": {"r²SCAN+rVV10": [20.4, 42.7, 48.8], "r²SCAN": [20.4, 43.4, 52.0], "PBEsol": [21.8, 44.5, 50.7]}, "mean_optical_permittivity": {"r²SCAN+rVV10": 4.92, "r²SCAN": 4.89, "PBEsol": 5.36}, "gap_eV": {"r²SCAN+rVV10": 4.44, "r²SCAN": 4.45, "PBEsol": 3.95, "HSE06": 5.57}, "lattice_constants_A": {"r²SCAN+rVV10": [5.239, 5.067, 5.073], "r²SCAN": [5.257, 5.077, 5.086], "PBEsol": [5.228, 5.056, 5.062]}, "share_of_Hf_and_Zr_with_eight_bonds_of_those_that_vacancies_allow": {"r²SCAN+rVV10": 0.71, "r²SCAN": 0.71, "PBEsol": 0.71}, "no_value": {"LDA": "Its stress-free polar phase wasn't found, so the film has no plane."}, "what_explains_them_in_r²SCAN+rVV10": {"angles_deg": [90.8, 89.8, 90.0], "volume_per_cation_site_A3": 33.66, "density_g_per_cm3": 5.823, "by_element": {"Mg": {"coordination": 4.9, "bond_A": 2.06, "bader_charge_e": 1.77, "mean_born_charge_e": 2.25, "shift_against_O_pm_per_MV_per_cm": 1.3}, "Zr": {"coordination": 6.5, "bond_A": 2.148, "bader_charge_e": 2.69, "mean_born_charge_e": 5.33, "shift_against_O_pm_per_MV_per_cm": 1.61}, "O": {"coordination": 3.3, "bond_A": 2.145, "bader_charge_e": -1.36, "mean_born_charge_e": -2.65}}, "mean_stress_in_the_plane_GPa": 1.7, "anions'_mean_tetragonal_shift_along_a_b_c_A": [0.26, 0.0, 0.02], "vacancies'_and_guest_anions'_sites": [{"what": "anion vacancy", "bonded_sites": ["Mg", "Zr", "Zr", "Zr"], "nearest_dopant_A": 2.1, "nearest_vacancy_A": 5.7}, {"what": "anion vacancy", "bonded_sites": ["Mg", "Zr", "Zr", "Zr"], "nearest_dopant_A": 2.1, "nearest_vacancy_A": 5.7}], "effective_polar_frequency_per_cm": 235, "ions'_part_of_the_permittivity_33": {"linear": 38.1, "between fields of ±1 MV/cm": 38.3}}}, "monoclinic (P2₁/c)": {"orientation": "It has its long axis (when stress-free) along the film's normal and its twofold axis in the film's plane.", "mean_static_permittivity": {"r²SCAN+rVV10": 18.7, "r²SCAN": 19.2, "PBEsol": 19.6}, "static_permittivity_normal_to_the_film": {"r²SCAN+rVV10": 16.2, "r²SCAN": 16.6, "PBEsol": 16.8}, "static_permittivity's_principal_values": {"r²SCAN+rVV10": [16.1, 20.0, 20.2], "r²SCAN": [16.4, 20.3, 20.8], "PBEsol": [16.7, 20.9, 21.1]}, "mean_optical_permittivity": {"r²SCAN+rVV10": 4.74, "r²SCAN": 4.72, "PBEsol": 5.14}, "gap_eV": {"r²SCAN+rVV10": 4.06, "r²SCAN": 4.1, "PBEsol": 3.62, "HSE06": 5.18}, "lattice_constants_A": {"r²SCAN+rVV10": [5.239, 5.067, 5.3], "r²SCAN": [5.257, 5.077, 5.317], "PBEsol": [5.228, 5.056, 5.295]}, "no_value": {"LDA": "Its stress-free polar phase wasn't found, so the film has no plane."}, "what_explains_them_in_r²SCAN+rVV10": {"angles_deg": [98.6, 89.8, 90.0], "volume_per_cation_site_A3": 34.78, "density_g_per_cm3": 5.636, "by_element": {"Mg": {"coordination": 5.7, "bond_A": 2.111, "bader_charge_e": 1.77, "mean_born_charge_e": 2.25, "shift_against_O_pm_per_MV_per_cm": 0.58}, "Zr": {"coordination": 6.6, "bond_A": 2.133, "bader_charge_e": 2.67, "mean_born_charge_e": 5.22, "shift_against_O_pm_per_MV_per_cm": 0.46}, "O": {"coordination": 3.4, "bond_A": 2.133, "bader_charge_e": -1.35, "mean_born_charge_e": -2.6}}, "mean_stress_in_the_plane_GPa": -0.6, "vacancies'_and_guest_anions'_sites": [{"what": "anion vacancy", "bonded_sites": ["Mg", "Zr", "Zr"], "nearest_dopant_A": 2.0, "nearest_vacancy_A": 6.1}, {"what": "anion vacancy", "bonded_sites": ["Mg", "Zr", "Zr"], "nearest_dopant_A": 2.0, "nearest_vacancy_A": 6.1}], "effective_polar_frequency_per_cm": 351, "ions'_part_of_the_permittivity_33": {"linear": 11.6, "between fields of ±1 MV/cm": 11.6}}}}, "r²SCAN+rVV10_structure_of_the_polar_phase": {"cell_A": [[10.478, 0.0, 0.0], [0.0, 10.134, 0.0], [0.077, -0.173, 10.184]], "fractional_positions": {"Mg": "0.9777 0.0065 0.9834; 0.7693 0.4623 0.7627", "Zr": "0.9796 0.9923 0.5041; 0.0102 0.7636 0.7648; 0.0039 0.7560 0.2464; 0.9833 0.4929 0.9997; 0.0036 0.4879 0.4949; 0.0138 0.2597 0.7475; 0.0151 0.2473 0.2389; 0.7628 0.9890 0.7477; 0.7676 0.0034 0.2408; 0.7597 0.7618 0.0102; 0.7277 0.7709 0.4819; 0.7668 0.4924 0.2630; 0.7376 0.2609 0.0046; 0.7379 0.2619 0.5030; 0.4948 0.9918 0.9910; 0.4803 0.9969 0.4985; 0.4974 0.7588 0.7352; 0.5071 0.7498 0.2408; 0.4892 0.4902 0.0055; 0.4909 0.4927 0.5110; 0.5176 0.2605 0.7526; 0.5159 0.2595 0.2544; 0.2580 0.9922 0.7576; 0.2671 0.9916 0.2442; 0.2363 0.7603 0.0046; 0.2244 0.7588 0.5022; 0.2664 0.4920 0.7552; 0.2661 0.4898 0.2542; 0.2339 0.2544 0.0011; 0.2377 0.2522 0.4974", "O": "0.8624 0.8679 0.8738; 0.8751 0.8411 0.6203; 0.8558 0.8704 0.3673; 0.8939 0.8672 0.1213; 0.8813 0.6130 0.8550; 0.8952 0.6184 0.3889; 0.8439 0.6166 0.1229; 0.8724 0.3455 0.8791; 0.8912 0.3837 0.6245; 0.8691 0.3605 0.3755; 0.8862 0.3700 0.1275; 0.9316 0.0900 0.7983; 0.8108 0.0905 0.5715; 0.9329 0.0959 0.3300; 0.8278 0.1083 0.0812; 0.6184 0.8545 0.8647; 0.6238 0.8974 0.6159; 0.6060 0.8898 0.3673; 0.6449 0.8959 0.1155; 0.6061 0.6432 0.5978; 0.6637 0.6541 0.3278; 0.5899 0.6522 0.0669; 0.6183 0.3931 0.8812; 0.6412 0.3874 0.6326; 0.6166 0.3958 0.3826; 0.6376 0.3955 0.1331; 0.6742 0.1443 0.8371; 0.5651 0.1608 0.5730; 0.6816 0.1630 0.3265; 0.5701 0.1563 0.0798; 0.3622 0.8564 0.8707; 0.3766 0.8612 0.6198; 0.3543 0.8544 0.3695; 0.3973 0.8635 0.1167; 0.4392 0.5958 0.8333; 0.3347 0.6092 0.5935; 0.4244 0.5976 0.3405; 0.3351 0.6063 0.0957; 0.3667 0.3602 0.8771; 0.3905 0.3612 0.6279; 0.3674 0.3604 0.3791; 0.3865 0.3573 0.1279; 0.4331 0.0882 0.8185; 0.3122 0.0903 0.5749; 0.4315 0.0951 0.3259; 0.3236 0.0889 0.0671; 0.1156 0.8949 0.8847; 0.1255 0.8925 0.6321; 0.1030 0.8828 0.3831; 0.1463 0.8726 0.1430; 0.1700 0.6522 0.8370; 0.0665 0.6485 0.5995; 0.1572 0.6362 0.3474; 0.0786 0.6482 0.0834; 0.1141 0.3992 0.8728; 0.1476 0.3919 0.6222; 0.1165 0.3831 0.3695; 0.1391 0.3943 0.1226; 0.1825 0.1652 0.8185; 0.0634 0.1634 0.5650; 0.1834 0.1542 0.3199; 0.0753 0.1551 0.0707"}}, "notes_on_the_results": {"doubts": ["In r²SCAN+rVV10 the polar cell lies 27% of the way from the pure phase to the tetragonal phase, so its piezoelectric constants can be far from an undistorted one's.", "The polar phase's ions don't respond linearly to fields of ±1 MV/cm in r²SCAN+rVV10, so its linear values may hold only for much smaller ones.", "In every method the tetragonal cell has distorted with the cell's own period, and only 71% of the Hf and Zr that could have eight bonds keep them. That can halve its permittivity."]}, "run_times": ["one phase's search with PET-MAD, and its r²SCAN+rVV10 relaxations in our DFT code, 6 runs (94 atoms): 990 to 5,888 s each on 4 vCPUs (AMD EPYC).", "one phase's r²SCAN+rVV10 relaxations in our DFT code as a clamped film, with starts and steps from PET-MAD, 3 runs (94 atoms): 138 to 399 s each on 8 vCPUs (AMD EPYC, Intel Xeon).", "r²SCAN+rVV10 relaxations and responses to fields and strains, for 3 phases, in our DFT code (94 atoms): 4,217 s on 16 vCPUs (Intel Xeon).", "the phases relaxed again in r²SCAN, in our DFT code, with steps from PET-MAD (94 atoms): 225 s on 8 vCPUs (AMD EPYC).", "r²SCAN relaxations and responses to fields and strains, for 3 phases, in our DFT code (94 atoms): 1,140 s on 16 vCPUs (AMD EPYC).", "the phases relaxed again in PBEsol, in our DFT code, with steps from PET-MAD (94 atoms): 145 s on 8 vCPUs (AMD EPYC).", "PBEsol relaxations and responses to fields and strains, for 3 phases, in our DFT code (94 atoms): 1,964 s on 16 vCPUs (AMD EPYC).", "the phases relaxed again in LDA, in our DFT code, with steps from PET-MAD (94 atoms): 58 s on 8 vCPUs (AMD EPYC).", "HSE06 single points in our DFT code, with a search for lower electronic states (94 atoms): 23 s on one H100."]}